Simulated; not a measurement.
{"formula": "In10SnS14", "space_group": "Pm", "property": "orbital make-up of the electronic states", "method": {"name": "r²SCAN, with Löwdin's projections of the states", "program": "our DFT code", "known_error": "In our tests on 61 crystals, our DFT code and VASP agreed within 0.05 eV on a centre and 1 point on a share nine times in ten, but another choice of orbitals often changes a share by 10 to 60% of itself, and typically moves a centre by 0.1 eV, or by 0.3 for an early metal's d and 0.7 for a metal's p."}, "notes": ["Our DFT code projects the states on free atoms' orbitals, made orthogonal by Löwdin's method, and our own script averages over energy, so counts and shares are approximate.", "A shell's centre is the mean energy of the middle 80% of its filled states, over all its element's atoms, and its marks are the means around their 10% and 90% points. Its count includes its share of the bonds, so a formally empty shell has one too.", "Energies are from the valence-band top, and states are counted down to −17 eV. A shell may have gaps between its marks, so its centre is a mean and needn't be a level. Weight in a distant band can pull a mark far out, and the centre too.", "The shares of the highest filled and the lowest empty state are means over any states that are degenerate with them. Those within 0.3 eV can differ, since a flatter band nearby can outweigh that state.", "The rest of the states lies in shells that aren't named, such as most elements' outer s, or in no orbital, as between the atoms.", "These states are calculated without spin–orbit coupling, which would split In 5p and Sn 5p.", "The remaining notes are on the crystal's structure and ground state.", "The gap in r²SCAN is typically 20 to 30% too narrow, by our tests."], "caution": "The crystal's structure or ground state is in some doubt; see the notes after the results.", "values": {"filled_shells": {"In 5s": {"electrons_per_atom": 1.0, "centre_eV": -5.73, "lower_mark_eV": -11.5, "upper_mark_eV": -2.5}, "In 5p": {"electrons_per_atom": 1.5, "centre_eV": null, "lower_mark_eV": null, "upper_mark_eV": -1.5}, "Sn 5s": {"electrons_per_atom": 1.8, "centre_eV": -5.32, "lower_mark_eV": -8.4, "upper_mark_eV": -0.6}, "Sn 5p": {"electrons_per_atom": 1.6, "centre_eV": null, "lower_mark_eV": null, "upper_mark_eV": -1.1}, "S 3p": {"electrons_per_atom": 4.6, "centre_eV": -2.59, "lower_mark_eV": -5.4, "upper_mark_eV": -0.9}}, "shares_within_0.3_eV_of_the_valence_band_top_percent": {"S 3p": 69, "In 5p": 12, "In 5s": 7, "Sn 5s": 7, "Sn 5p": 2, "the rest": 3}, "shares_within_0.3_eV_of_the_conduction_band_bottom_percent": {"In 5s": 42, "S 3p": 32, "In 5p": 11, "Sn 5p": 6, "the rest": 9}, "shares_of_the_highest_filled_state_percent": {"S 3p": 71, "In 5p": 8, "Sn 5s": 8, "In 5s": 7, "Sn 5p": 2, "the rest": 3}, "shares_of_the_lowest_empty_state_percent": {"In 5s": 42, "S 3p": 31, "In 5p": 11, "Sn 5p": 7, "the rest": 9}}, "structure": {"cell": {"a": 9.095, "b": 3.908, "c": 17.085, "beta": 101}, "sites": [["In", "1a", 0, 0, 0], ["In", "1a", -0.016, 0, 0.4886], ["In", "1a", 0.2064, 0, 0.9001], ["In", "1a", 0.3792, 0, 0.1496], ["In", "1a", 0.6779, 0, 0.6202], ["In", "1b", 0.0388, 0.5, 0.6953], ["In", "1b", 0.0978, 0.5, 0.238], ["In", "1b", 0.3504, 0.5, 0.5504], ["In", "1b", 0.6566, 0.5, 0.0471], ["In", "1b", 0.8253, 0.5, 0.2904], ["Sn", "1a", 0.6437, 0, 0.8233], ["S", "1a", 0.1682, 0, 0.6263], ["S", "1a", 0.2742, 0, 0.277], ["S", "1a", 0.4556, 0, 0.0052], ["S", "1a", 0.4779, 0, 0.4972], ["S", "1a", 0.7612, 0, 0.3713], ["S", "1a", 0.8379, 0, 0.1011], ["S", "1a", 0.8843, 0, 0.7513], ["S", "1b", 0.1238, 0.5, 0.4402], ["S", "1b", 0.1702, 0.5, 0.0963], ["S", "1b", 0.2582, 0.5, 0.8172], ["S", "1b", 0.5413, 0.5, 0.6838], ["S", "1b", 0.5716, 0.5, 0.1855], ["S", "1b", 0.7851, 0.5, 0.9212], ["S", "1b", 0.8375, 0.5, 0.5658]], "relaxed_in": "r²SCAN", "starting_structure": "a calculated one from the Materials Project"}, "ground_state": {"method": "r²SCAN", "program": "our DFT code", "energy_above_hull_meV_per_atom": 25, "magnetic_order": "none"}, "notes_on_the_results": {"notes": ["Part of In 5p lies far down, among the s bands, which pull its lower mark down to −13.0 eV, and can pull its centre too, which comes out at −5.62 eV, so neither is given as a value.", "Part of Sn 5p lies far down, among the s bands, which pull its lower mark down to −12.2 eV, and can pull its centre too, which comes out at −3.99 eV, so neither is given as a value.", "The remaining notes are on the crystal's structure and ground state.", "The crystal's relaxation moved far from the starting structure."]}, "run_times": {"this_property": ["Our DFT code, r²SCAN single point with density of states (25 atoms, 63 k-points, 392-point k-mesh for the density of states): 2.7 min on 16 vCPUs (AMD EPYC)."]}}